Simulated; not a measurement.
{"title": "Electromigration barriers: the La adatom on LaSi2(112)", "crystal": {"formula": "LaSi2", "structure": "ThSi2 type", "space group": "I4_1/amd (141)", "r²SCAN conventional cell's edges in Å, and its angles": [4.376, 4.376, 13.696, 90.0, 90.0, 90.0]}, "face": "An ideal cut, bare and relaxed, with no search for a reconstruction or segregation. It has Si outermost. Of this plane's 3 ideal cuts it's the lowest in r²SCAN, at the exact composition. Of the 5 densest lattice planes that were compared, this has the lowest r²SCAN surface energy, as the mean of a cut's two sides. Those cuts are all between whole layers. A face with only part of its top layer wasn't among them, and can be lower.", "method": "Plane-wave PAW DFT, in a periodic slab of 96 atoms, 9.4 Å thick, with its lowest layers held, about 15 Å of vacuum and a dipole correction, at the perfect crystal's lattice at 0 K, with no spin–orbit coupling or zero-point energy. The learned potential PET-MAD proposed the starting structures, and gives none of the values. Structures and vibrations are r²SCAN's, without spin, with 0.25 eV of Gaussian smearing and k-points about 0.22 Å⁻¹ apart. Energies are single points on an interpolated mesh that is twice as fine, extrapolated from 0.15 eV of smearing to none, each with a search for lower electronic and magnetic states at 0.42 Å⁻¹. PBEsol and RPBE take those structures, scaled to their own volumes of the crystal. The smooth cutoff's middle is 360 eV in r²SCAN and 360 eV in the others.", "lab_check": "This method missed its lab check. The main method differed from 11 measured barriers of a metal's own adatom, on faces of Al, Cu, Ir, Rh and W, by 22% on average (9 too high), and gave no value for 1 more. Our limit for passing is 20%. Vacancies, formation energies and compounds' faces are unchecked.", "our_tests": "In r²SCAN, on pure metals, larger slabs moved 47 defects' easiest barriers on average by 5% of their mean size (0.29 eV at most, and 8 by over 10%), their formation energies by 10% (0.22 eV, and 22), and 39 activation energies by 4% (0.28 eV, and 7). Denser k-points moved barriers and activation energies by under 1% on average, and δD's prefactor by up to twofold. Compounds' faces weren't tested so. A search can miss a lower form or route. ", "about": "As this defect travels it carries 1 La atom with it. A migration barrier is the highest saddle of the lowest route found on which the defect advances without end, over the lowest form that has the same atoms, which needn't lie on that route. How much it carries depends on its number too, so the activation energy adds its formation energy, with atoms taken from or given to the bulk. That is an effective energy at 300 °C, with the chemical potentials that the bulk's single defects set at the exact composition. δD is its number per area in equilibrium, with its vibrations' entropy, times its diffusion coefficient and an atom's volume, on a terrace with no steps or thermal expansion. Neither δD nor the activation energy is given where it forms for under 0.15 eV in this slab, since a face with so cheap a defect wouldn't stay as it was cut. Rates are from classical harmonic transition-state theory, with the forms in equilibrium with each other, and are poor for barriers under about 0.15 eV. All methods use r²SCAN's vibrations of all the free atoms, in which any mode under 0.6 THz counts as that, but for a saddle's unstable one. Diffusion is that of a walk on the listed hops. A hop with no prefactor of its own takes that of r²SCAN's limiting one, and a form with no vibrations of its own takes the entropy of r²SCAN's lowest. The walk's count of parallel paths can be threefold off. The temperatures stand for a working chip, an accelerated test and the hottest step in making its wiring, at zero pressure. The current's force isn't calculated here. Lengths are in Å, volumes in Å³, charges in e and moments in μB. Bader charges are rough, and are left out where the program found their basins unstable.", "search": {"about": "The potential tried the extra atom's hops, alone and in exchange with a neighbour. The defect could have at most two further misplaced atoms or empty sites, within about 5 Å, and no deeper than 1.6 Å. It sought no saddle over 7 eV. r²SCAN screened the likely hops by single points, and refined the lowest routes by climbing-image elastic bands.", "on the potential": {"forms": 22, "elastic bands": 821}, "in r²SCAN": {"single points": 27, "relaxations": 2, "elastic bands": 3}}, "supercell": [[12.3783, -7.5146, 0.0], [12.3783, 7.5146, 0.0], [0.0, 0.0, 24.0]], "top layers of the clean face, in r²SCAN": {"Si": {"mean Bader charge": -0.7}, "La": {"mean Bader charge": 1.48}}, "forms, with energies over each method's lowest": [{"form": 1, "energy, eV": {"r²SCAN": 0.0, "PBEsol": 0.0, "RPBE": 0.0}, "in r²SCAN": {"parts": [{"part": "La adatom", "height over the top": 1.92, "straight beneath": "Si, 2.9 down", "neighbours": {"Si": "1 at 2.88, 1 at 2.89, 1 at 2.92"}, "Bader charge": 0.97, "moment": 0.49}], "structure": {"elements, in order": "Si32La16Si32La17", "positions": [[15.4729, -4.7554, 6.5], [13.9256, -0.9981, 6.5], [13.9256, -6.3849, 7.4616], [15.4729, -2.6276, 7.4616], [12.3783, -6.0298, 9.32], [17.0202, -2.2725, 9.32], [17.0202, -0.1446, 10.2816], [12.3783, -3.9019, 10.2816], [9.2837, 2.7592, 6.5], [20.1147, -0.9981, 6.5], [7.7364, 1.1297, 7.4616], [9.2837, 4.887, 7.4616], [6.1891, 1.4848, 9.32], [10.831, 5.2421, 9.32], [23.2093, -0.1446, 10.2816], [6.1891, 3.6127, 10.2816], [15.4729, 2.7592, 6.5], [13.9256, 6.5165, 6.5], [13.9256, 1.1297, 7.4616], [15.4729, 4.887, 7.4616], [12.3783, 1.4848, 9.32], [4.6419, -2.2725, 9.32], [4.6419, -0.1446, 10.2816], [12.3783, 3.6127, 10.2816], [9.2837, -4.7554, 6.5], [7.7364, -0.9981, 6.5], [20.1147, 1.1297, 7.4616], [9.2837, -2.6276, 7.4616], [18.5674, 1.4848, 9.32], [10.831, -2.2725, 9.32], [10.831, -0.1446, 10.2816], [18.5674, 3.6127, 10.2816], [12.3783, -3.6915, 6.9808], [4.6419, 0.0658, 6.9808], [15.4729, -4.9659, 9.8008], [13.9256, -1.2086, 9.8008], [18.5674, -3.6915, 6.9808], [10.831, 0.0658, 6.9808], [9.2837, 2.5487, 9.8008], [20.1147, -1.2086, 9.8008], [12.3783, 3.8231, 6.9808], [17.0202, 0.0658, 6.9808], [15.4729, 2.5487, 9.8008], [13.9256, 6.306, 9.8008], [6.1891, -3.6915, 6.9808], [23.2093, 0.0658, 6.9808], [9.2837, -4.9659, 9.8008], [7.7364, -1.2086, 9.8008], [3.0603, 0.1906, 12.1573], [13.9345, -3.5452, 12.1519], [13.8602, -1.4163, 13.1309], [15.5249, -5.1722, 13.0862], [12.4127, -1.0436, 15.0797], [4.6939, 2.7684, 14.9111], [17.0394, -2.6466, 16.0084], [12.4077, -6.3917, 15.9281], [9.2638, 0.1947, 12.164], [7.7794, 3.9652, 12.1535], [20.043, -1.4098, 13.1122], [9.3587, 2.3319, 13.1185], [18.5967, -1.0222, 15.0644], [10.7981, 2.7195, 15.0767], [10.8056, 4.8878, 15.9149], [6.199, 1.1426, 15.9789], [15.4439, 0.2007, 12.1676], [13.945, 3.9517, 12.1673], [13.8467, 6.0939, 13.1108], [15.5461, 2.3411, 13.1238], [12.4068, 6.4833, 15.0594], [16.9851, 2.7228, 15.085], [4.5963, -2.6226, 15.9215], [12.4166, 1.1265, 15.9125], [21.6415, 0.1976, 12.1645], [7.7634, -3.5559, 12.1837], [7.656, -1.4078, 13.1313], [9.3593, -5.1752, 13.1209], [6.2434, -1.0604, 15.0963], [10.8054, -4.8008, 15.0661], [10.8024, -2.6366, 15.9176], [18.5887, 1.1277, 15.941], [12.3664, -6.2307, 12.6039], [17.0366, -2.4724, 12.6198], [3.0794, 0.0868, 15.3107], [13.9384, -3.723, 15.3423], [6.1969, 1.2905, 12.5941], [10.8437, 5.0369, 12.6023], [9.3034, 0.0592, 15.3465], [7.7462, 3.829, 15.3272], [12.3717, 1.2825, 12.6053], [4.6521, -2.4687, 12.6147], [15.461, 0.0811, 15.3513], [13.9305, 3.8218, 15.354], [18.5518, 1.2801, 12.6146], [10.8325, -2.4699, 12.6073], [21.6607, 0.0653, 15.3538], [7.7519, -3.7038, 15.365], [4.5574, 2.6197, 17.8283]]}}}], "hops, with energies likewise": [{"hop": 1, "from form": 1, "to form": 1, "moves": ["La goes 4.13 Å"], "saddle, eV": {"r²SCAN": 1.12, "PBEsol": 1.14, "RPBE": 1.09}, "r²SCAN Vineyard prefactor from form 1, THz": 23.0}, {"hop": 2, "from form": 1, "to form": 1, "moves": ["La goes 4.21 Å, from La's site to off the sites", "La goes 4.09 Å, from off the sites to La's site"], "saddle, eV": {"r²SCAN": 3.05, "PBEsol": 3.07, "RPBE": 2.95}, "r²SCAN Vineyard prefactor from form 1, THz": 30.0}], "directions": {"along [-110]": {"the hops in one period of r²SCAN's route, each in some orientation and sense": [2], "limiting hop": {"r²SCAN": 2, "PBEsol": 2, "RPBE": 2}, "migration barrier, eV": {"r²SCAN": 3.05, "PBEsol": 3.07, "RPBE": 2.95, "spread": "0.12 eV, or 4% of their mean size"}, "activation energy, with its formation, eV": {"r²SCAN": 6.14, "PBEsol": 6.21, "RPBE": 5.77, "spread": "0.44 eV, or 7% of their mean size"}, "rates": {"r²SCAN unstable mode, i THz": 1.0, "r²SCAN Vineyard prefactor from form 1, in the fixed cell, THz": 30.0, "log10 of the passages over one such saddle each way, per second, over the number of defects in the lowest form": {"100 °C": {"r²SCAN": -27.7, "PBEsol": -28.0, "RPBE": -26.4, "spread": 1.6}, "300 °C": {"r²SCAN": -13.3, "PBEsol": -13.6, "RPBE": -12.5, "spread": 1.1}, "400 °C": {"r²SCAN": -9.3, "PBEsol": -9.5, "RPBE": -8.6, "spread": 0.9}}}, "log10 of the defect's own diffusion coefficient at 300 °C, in cm²/s": {"r²SCAN": -27.7, "PBEsol": -28.0, "RPBE": -26.9}, "log10 of δD, in cm³/s": {"100 °C": {"r²SCAN": -91.2, "PBEsol": -91.1, "RPBE": -86.2, "spread": 5.0}, "300 °C": {"r²SCAN": -62.3, "PBEsol": -62.0, "RPBE": -59.0, "spread": 3.3}, "400 °C": {"r²SCAN": -54.3, "PBEsol": -53.9, "RPBE": -51.5, "spread": 2.8}}, "limiting saddle, in r²SCAN": {"moving atoms": [{"element": "La", "off the straight line": 1.18, "neighbours": {"Si": "1 at 2.78, 1 at 3.06, 1 at 3.11, 1 at 3.16", "La": "1 at 2.95"}, "Bader charge": 0.93, "moment": 0.44}, {"element": "La", "off the straight line": 0.53, "neighbours": {"Si": "1 at 2.94, 1 at 2.96, 1 at 3.15", "La": "1 at 2.95, 1 at 3.49"}, "Bader charge": 0.86, "moment": 0.38}], "structure": {"elements, in order": "Si32La16Si32La17", "positions": [[15.4729, -4.7554, 6.5], [13.9256, -0.9981, 6.5], [13.9256, -6.3849, 7.4616], [15.4729, -2.6276, 7.4616], [12.3783, -6.0298, 9.32], [17.0202, -2.2725, 9.32], [17.0202, -0.1446, 10.2816], [12.3783, -3.9019, 10.2816], [9.2837, 2.7592, 6.5], [20.1147, -0.9981, 6.5], [7.7364, 1.1297, 7.4616], [9.2837, 4.887, 7.4616], [6.1891, 1.4848, 9.32], [10.831, 5.2421, 9.32], [23.2093, -0.1446, 10.2816], [6.1891, 3.6127, 10.2816], [15.4729, 2.7592, 6.5], [13.9256, 6.5165, 6.5], [13.9256, 1.1297, 7.4616], [15.4729, 4.887, 7.4616], [12.3783, 1.4848, 9.32], [4.6419, -2.2725, 9.32], [4.6419, -0.1446, 10.2816], [12.3783, 3.6127, 10.2816], [9.2837, -4.7554, 6.5], [7.7364, -0.9981, 6.5], [20.1147, 1.1297, 7.4616], [9.2837, -2.6276, 7.4616], [18.5674, 1.4848, 9.32], [10.831, -2.2725, 9.32], [10.831, -0.1446, 10.2816], [18.5674, 3.6127, 10.2816], [12.3783, -3.6915, 6.9808], [4.6419, 0.0658, 6.9808], [15.4729, -4.9659, 9.8008], [13.9256, -1.2086, 9.8008], [18.5674, -3.6915, 6.9808], [10.831, 0.0658, 6.9808], [9.2837, 2.5487, 9.8008], [20.1147, -1.2086, 9.8008], [12.3783, 3.8231, 6.9808], [17.0202, 0.0658, 6.9808], [15.4729, 2.5487, 9.8008], [13.9256, 6.306, 9.8008], [6.1891, -3.6915, 6.9808], [23.2093, 0.0658, 6.9808], [9.2837, -4.9659, 9.8008], [7.7364, -1.2086, 9.8008], [3.0736, 0.2129, 12.1286], [13.9461, -3.5599, 12.1651], [13.8272, -1.4573, 13.1555], [15.4814, -5.1896, 13.1178], [12.3601, -1.1224, 15.1208], [4.7747, 2.7532, 14.8021], [17.1822, -2.6783, 15.9129], [12.6897, -6.145, 15.9864], [9.2552, 0.1927, 12.1684], [7.7932, 3.96, 12.1508], [20.0581, -1.4196, 13.1012], [9.3751, 2.3439, 13.1182], [18.6299, -1.029, 15.0173], [10.818, 2.7384, 15.1031], [10.8343, 4.9324, 15.9112], [6.0914, 1.129, 16.0042], [15.4221, 0.1603, 12.1905], [13.9392, 3.952, 12.1824], [13.8221, 6.1105, 13.1128], [15.5145, 2.2976, 13.138], [12.477, 6.5823, 15.1828], [16.9382, 2.6562, 15.0908], [4.602, -2.6823, 15.9166], [12.3879, 1.0819, 15.9367], [21.6391, 0.2107, 12.1802], [7.7399, -3.5617, 12.1802], [7.6235, -1.4095, 13.1075], [9.3511, -5.1713, 13.155], [6.2073, -1.0433, 15.0718], [10.7302, -4.8112, 15.1874], [10.428, -2.5135, 15.6795], [18.5471, 1.0815, 15.9576], [12.3712, -6.1899, 12.6739], [17.0423, -2.4748, 12.5854], [3.1678, -0.0141, 15.223], [12.5065, -3.393, 17.308], [6.1985, 1.2757, 12.5635], [10.8615, 5.0656, 12.623], [9.1861, 0.1515, 15.3469], [7.8063, 3.8292, 15.3352], [12.3643, 1.2626, 12.6356], [4.6148, -2.4807, 12.6032], [15.4194, -0.0788, 15.4109], [13.9194, 3.8148, 15.3731], [18.5399, 1.2694, 12.6175], [10.8061, -2.4764, 12.5831], [21.6466, 0.057, 15.3626], [7.6343, -3.7317, 15.342], [2.8303, 2.9618, 17.0184]]}}}, "across [-110]": {"the hops in one period of r²SCAN's route, each in some orientation and sense": [1, 1], "limiting hop": {"r²SCAN": 1, "PBEsol": 1, "RPBE": 1}, "migration barrier, eV": {"r²SCAN": 1.12, "PBEsol": 1.14, "RPBE": 1.09, "spread": "0.05 eV, or 4% of their mean size"}, "activation energy, with its formation, eV": {"r²SCAN": 4.21, "PBEsol": 4.28, "RPBE": 3.9, "spread": "0.37 eV, or 9% of their mean size"}, "rates": {"r²SCAN unstable mode, i THz": 1.5, "r²SCAN Vineyard prefactor from form 1, in the fixed cell, THz": 23.0, "log10 of the passages over one such saddle each way, per second, over the number of defects in the lowest form": {"100 °C": {"r²SCAN": -1.7, "PBEsol": -2.0, "RPBE": -1.3, "spread": 0.7}, "300 °C": {"r²SCAN": 3.5, "PBEsol": 3.4, "RPBE": 3.8, "spread": 0.4}, "400 °C": {"r²SCAN": 5.0, "PBEsol": 4.9, "RPBE": 5.2, "spread": 0.3}}}, "log10 of the defect's own diffusion coefficient at 300 °C, in cm²/s": {"r²SCAN": -11.3, "PBEsol": -11.5, "RPBE": -11.1}, "log10 of δD, in cm³/s": {"100 °C": {"r²SCAN": -65.7, "PBEsol": -65.5, "RPBE": -61.5, "spread": 4.2}, "300 °C": {"r²SCAN": -45.9, "PBEsol": -45.5, "RPBE": -43.1, "spread": 2.8}, "400 °C": {"r²SCAN": -40.4, "PBEsol": -39.9, "RPBE": -38.0, "spread": 2.4}}, "limiting saddle, in r²SCAN": {"moving atoms": [{"element": "La", "off the straight line": 0.57, "neighbours": {"Si": "1 at 2.74, 1 at 3.23, 1 at 3.59, 1 at 3.75", "La": "1 at 3.29"}, "Bader charge": 0.95, "moment": 0.79}], "structure": {"elements, in order": "Si32La16Si32La17", "positions": [[15.4729, -4.7554, 6.5], [13.9256, -0.9981, 6.5], [13.9256, -6.3849, 7.4616], [15.4729, -2.6276, 7.4616], [12.3783, -6.0298, 9.32], [17.0202, -2.2725, 9.32], [17.0202, -0.1446, 10.2816], [12.3783, -3.9019, 10.2816], [9.2837, 2.7592, 6.5], [20.1147, -0.9981, 6.5], [7.7364, 1.1297, 7.4616], [9.2837, 4.887, 7.4616], [6.1891, 1.4848, 9.32], [10.831, 5.2421, 9.32], [23.2093, -0.1446, 10.2816], [6.1891, 3.6127, 10.2816], [15.4729, 2.7592, 6.5], [13.9256, 6.5165, 6.5], [13.9256, 1.1297, 7.4616], [15.4729, 4.887, 7.4616], [12.3783, 1.4848, 9.32], [4.6419, -2.2725, 9.32], [4.6419, -0.1446, 10.2816], [12.3783, 3.6127, 10.2816], [9.2837, -4.7554, 6.5], [7.7364, -0.9981, 6.5], [20.1147, 1.1297, 7.4616], [9.2837, -2.6276, 7.4616], [18.5674, 1.4848, 9.32], [10.831, -2.2725, 9.32], [10.831, -0.1446, 10.2816], [18.5674, 3.6127, 10.2816], [12.3783, -3.6915, 6.9808], [4.6419, 0.0658, 6.9808], [15.4729, -4.9659, 9.8008], [13.9256, -1.2086, 9.8008], [18.5674, -3.6915, 6.9808], [10.831, 0.0658, 6.9808], [9.2837, 2.5487, 9.8008], [20.1147, -1.2086, 9.8008], [12.3783, 3.8231, 6.9808], [17.0202, 0.0658, 6.9808], [15.4729, 2.5487, 9.8008], [13.9256, 6.306, 9.8008], [6.1891, -3.6915, 6.9808], [23.2093, 0.0658, 6.9808], [9.2837, -4.9659, 9.8008], [7.7364, -1.2086, 9.8008], [3.0658, 0.2048, 12.1799], [13.9357, -3.5551, 12.1625], [13.8264, -1.4103, 13.1022], [15.5363, -5.1702, 13.1327], [12.389, -1.037, 15.0565], [4.6271, 2.7459, 15.0888], [16.6933, -2.5471, 15.7366], [12.3694, -6.4019, 15.9282], [9.2548, 0.1759, 12.1634], [7.7737, 3.974, 12.1125], [20.0098, -1.4068, 13.1319], [9.387, 2.3279, 13.059], [18.5463, -1.0783, 15.1563], [10.8375, 2.7242, 15.0113], [10.8199, 4.8661, 15.9168], [6.2671, 1.2871, 16.0389], [15.4424, 0.207, 12.1724], [13.963, 3.9613, 12.1667], [13.8532, 6.104, 13.1192], [15.5589, 2.3558, 13.1296], [12.4113, 6.4731, 15.0708], [16.9975, 2.7394, 15.1107], [4.6056, -2.592, 15.929], [12.3974, 1.1275, 15.9086], [21.6353, 0.1943, 12.1779], [7.7554, -3.5456, 12.1839], [7.6376, -1.401, 13.162], [9.3286, -5.1808, 13.1288], [6.2321, -0.9628, 15.185], [10.7674, -4.802, 15.07], [10.7699, -2.6283, 15.9041], [18.5643, 1.1016, 16.0094], [12.3594, -6.2302, 12.6081], [17.0051, -2.4644, 12.5834], [3.0738, 0.0826, 15.3652], [13.8492, -3.7099, 15.324], [6.1809, 1.3057, 12.6345], [10.854, 5.0451, 12.5964], [9.2841, 0.0824, 15.3534], [7.8742, 3.795, 15.1642], [12.3746, 1.2868, 12.5877], [4.6665, -2.4537, 12.6313], [15.3991, 0.1323, 15.3525], [13.9435, 3.8341, 15.356], [18.5513, 1.2878, 12.6398], [10.8186, -2.478, 12.5972], [21.6363, 0.0363, 15.3897], [7.7227, -3.6738, 15.3721], [6.0797, 4.586, 17.8031]]}}}}, "for reference, copper's adatom on (111), calculated alike": {"migration barrier, eV": {"r²SCAN": 0.05, "PBEsol": 0.05, "RPBE": 0.05}, "activation energy, with its formation, eV": {"r²SCAN": 0.94, "PBEsol": 0.99, "RPBE": 0.75}}, "doubts": ["Some of these results are doubtful; see the notes after them."], "notes_on_the_results": {"doubts": ["The potential's search left paths untried or unsettled that might be lower.", "The search found other magnetic states, lower by up to 0.17 eV in r²SCAN and 0.07 eV in RPBE. Their energies are used, but their structures weren't relaxed again. r²SCAN tends to overstate metals' magnetism.", "In r²SCAN the Si adatom on (112) forms for under 0.15 eV, so in equilibrium this face wouldn't stay as it was cut."]}, "run_times": ["r²SCAN relaxation of the crystal, and its stresses in each functional, in the DFT code (6 atoms): 198 s on 16 vCPUs (AMD EPYC).", "r²SCAN relaxation of the clean face in the DFT code (24 atoms): 14 s on 16 vCPUs (AMD EPYC).", "r²SCAN relaxation (96 atoms): 48 s on 16 vCPUs (Intel Xeon 6975P-C).", "r²SCAN single point, with a search for lower electronic states, in the DFT code (96 atoms): 274 s on 16 vCPUs (Intel Xeon).", "PBEsol single point, with a search for lower electronic states, in the DFT code (96 atoms): 344 s on 16 vCPUs (Intel Xeon).", "RPBE single point, with a search for lower electronic states, in the DFT code (96 atoms): 178 s on 16 vCPUs (Intel Xeon 6975P-C).", "r²SCAN vibrations in the DFT code (96 atoms): 1,863 s on 16 vCPUs (Intel Xeon).", "search for forms and paths on a learned potential (97 atoms): 2,696 s on 16 vCPUs (Intel Xeon).", "r²SCAN single points on proposed structures in the DFT code, 4 runs (97 atoms): 208 to 491 s each on 16 vCPUs (AMD EPYC 9755, Intel Xeon).", "r²SCAN relaxation, 2 runs (97 atoms): 9 to 17 s each on one H100.", "r²SCAN climbing-image elastic band in the DFT code, 3 runs (97 atoms): 32 to 51 s each on one H100.", "r²SCAN single point, with a search for lower electronic states, in the DFT code, 3 runs (97 atoms): 34 to 48 s each on one H100.", "PBEsol single point, with a search for lower electronic states, in the DFT code, 3 runs (97 atoms): 18 to 50 s each on one H100.", "RPBE single point, with a search for lower electronic states, in the DFT code, 3 runs (97 atoms): 30 to 42 s each on one H100.", "r²SCAN vibrations, for some of the atoms, in the DFT code, 12 runs (97 atoms): 99 to 116 s each on one H100.", "search for forms and paths on a learned potential (97 atoms): 1,993 s on 32 vCPUs (Intel Xeon).", "r²SCAN single points on proposed structures in the DFT code (97 atoms): 19 s on one H100."]}